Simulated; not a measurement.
{"formula": "Hg2GeSiAs4", "space_group": "I-4", "property": "point defect", "of": {"defect": "Ge on Si's site"}, "method": {"name": "HSE06 supercell at one k-point, with the atoms held where r²SCAN+rVV10 left them after a search in PBEsol, and corrected for its size", "program": "VASP 6.6.1, with our DFT code for the band gap and the permittivities, and pydefect 0.10.1 for the correction", "known_error": "This sort of defect wasn't checked systematically, but donors' levels deeper than 0.1 eV were 0.3 eV from measured ones on average, and anion vacancies' 0.5 eV; those tests had no host whose gap r²SCAN closes."}, "notes": ["An electron that might trap itself beside it wasn't sought. Only the nearest neighbours are listed, so longer bonds may be left out."], "caution": "Some of these results are doubtful; see the notes after them.", "values": {"host_band_gap_eV": 0.09, "stable_charges": [0], "transition_levels": []}, "structure": {"cell": {"a": 5.916, "c": 11.156}, "sites": [["Hg", "2a", 0, 0, 0], ["Hg", "2c", 0, 0.5, 0.25], ["Ge", "2b", 0, 0, 0.5], ["Si", "2d", 0, 0.5, 0.75], ["As", "8g", 0.2171, 0.2558, 0.6277]], "relaxed_in": "r²SCAN+rVV10", "starting_structure": "a calculated one from the Open Quantum Materials Database"}, "ground_state": {"method": "r²SCAN+rVV10", "program": "our DFT code", "energy_above_hull_meV_per_atom": 47, "magnetic_order": "none"}, "notes_on_the_results": {"notes": ["Charges from +2 to −2 were calculated, in a supercell of 48 atoms whose images lie 10.9 Å apart. There, at one mean-value k-point, away from Γ, VASP relaxed 18 defect structures with PBEsol, and then, with r²SCAN+rVV10, the best at each charge that the defect held. A relaxation stops, often at its first step in the second functional, once it is predicted to gain under 4 meV more in the first or 8 meV in the second, and that gain is counted. One that runs out of steps may have up to 50 meV left. The size correction (after Kumagai and Oba) uses a static permittivity of 24, from our DFT code's perturbation theory with r²SCAN. That functional gives this crystal next to no gap, so the permittivity is a rough one, from a coarse k-mesh that avoids the points of high symmetry.", "VASP then ran HSE06 on one of the defect's structures and on the perfect cell, with the atoms held. Those are the states that were stable in r²SCAN or might become so, and the hybrid hasn't tested any other charge. The valence-band top is the perfect cell's highest level, moved by r²SCAN's step from its k-point to the true top, and the gap of 0.1 eV is HSE06's by our DFT code. Spin–orbit coupling is left out, and may narrow that gap by up to a few tenths of an eV.", "The defect is neutral at every Fermi level, with no level found in the gap. No positive state was found to be stable in the gap. No negative state was found to be stable in the gap.", "Counting from the valence-band top, the study from r²SCAN+rVV10's energies, in the same gap, has no level in the gap.", "At a charge of 0, it has 4 As at 2.44 Å, where Si had 4 As at 2.37 Å.", "At a charge of −2 at least one starting structure didn't settle, or rearranged the whole cell, and is left out.", "In r²SCAN+rVV10 the crystal's bands meet or nearly do, so its step to the valence-band top is rough.", "The remaining notes are on the crystal's structure and ground state.", "The ground state's bands, in r²SCAN+rVV10, touch or overlap only slightly, and that functional can close a real gap."]}, "run_times": {"this_property": ["Our DFT code, r²SCAN single point, 2 runs (8 atoms): 8 s (4×4×4 k-mesh) and 14 s (200 k-points) on 4 vCPUs (AMD EPYC).", "Our DFT code, r²SCAN single point with band energies, 5 runs (8 atoms): from 7 s (5×5×5 k-mesh, bands at 4 k-points) to 30 s (128 k-points, bands at 98 k-points) on 4 vCPUs (AMD EPYC), summing to 80 s.", "Our DFT code, r²SCAN single point with band energies (8 atoms, 128 k-points, bands at 545 k-points): 30 s on 16 vCPUs (AMD EPYC).", "Our DFT code, HSE06 single point with band energies, 4 runs (8 atoms, 75 k-points, bands at 3 k-points): 66 s to 1.8 min each on 16 vCPUs (AMD EPYC), summing to 5.3 min.", "Our DFT code, r²SCAN DFPT permittivity and Born charges with their ground state (8 atoms, 4×4×4 k-mesh): 3.0 min on 16 vCPUs (AMD EPYC).", "Our DFT code, r²SCAN DFPT Γ-point phonons with their ground state (8 atoms, 4×4×4 k-mesh): 11 min on 16 vCPUs (AMD EPYC).", "pydefect, finite-size charge corrections, 16 runs: 2 to 3 s each on 4 vCPUs (AMD EPYC), summing to 35 s.", "Its runs, timed or not, include those on the perfect crystal, and the semilocal search for the defect's structures."]}}